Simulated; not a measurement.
{"formula": "Ti2RuPdSb2", "space_group": "I-42d", "property": "band gap under pressure", "method": {"name": "r²SCAN, from cells of slightly less and more volume with the shape and atoms relaxed, at 0 K", "program": "dft", "known_error": "In our tests of r²SCAN on nine mostly stiff crystals without moments, the gap's dE/d ln V was on average 1.0 eV from the measured one and its dE/dP 7 meV per GPa, though a soft crystal's error per GPa can be many times that."}, "notes": ["The slopes leave out spin–orbit coupling, which can change them."], "caution": "Some of these results are doubtful; see the notes after them.", "structure": {"cell": {"a": 6.149, "c": 12.252}, "sites": [["Ti", "8d", 0.239, 0.25, 0.125], ["Ru", "4a", 0, 0, 0], ["Pd", "4b", 0, 0, 0.5], ["Sb", "8d", 0.7522, 0.25, 0.125]], "relaxed_in": "r²SCAN", "starting_structure": "a calculated one from the Open Quantum Materials Database"}, "values": {"gap_slope_with_pressure_meV_per_GPa": 7.3, "gap_slope_with_log_volume_eV": -1.05, "least_direct_gap_slope_with_log_volume_eV": -0.7, "hydrostatic_bulk_modulus_GPa": 145}, "ground_state": {"method": "r²SCAN", "program": "dft", "energy_above_hull_meV_per_atom": 0, "band_gap_eV": 0.79, "band_gap_with_spin_orbit_eV": 0.75, "magnetic_order": "none"}, "notes_on_the_results": {"notes": ["With 2% less and more volume (steps of 0.02 in ln V), and the shape and atoms relaxed, the pressure changes by +3.04 and −2.77 GPa, which is a bulk modulus of 145 GPa. Each 1% of volume changes a by 0.34% and c by 0.32%.", "The r²SCAN gap changes by +21 meV when squeezed and by −21 meV when stretched, so dE/d ln V is −1.05 eV and dE/dP is 7.3 meV per GPa.", "The least direct gap changes by +13 meV when squeezed and by −15 meV when stretched, so its dE/d ln V is −0.70 eV and its dE/dP is 4.8 meV per GPa.", "A slope of under 1 eV in the volume is within the method's error, so even its sign is unsure.", "The remaining notes are on the crystal's structure and ground state.", "Without spin–orbit coupling, a narrow gap in r²SCAN of a compound of Sb, Te, Hg or Tl can be too wide as well as too narrow."]}, "run_times": {"this_property": ["r²SCAN relaxation in a fixed cell, 5 runs (12 atoms, 200 k-points): from 11 s (1 step) to 20 s (4 steps) on 16 vCPUs (AMD EPYC), summing to 73 s.", "r²SCAN single point with band energies, 3 runs (12 atoms, 5×5×5 k-mesh): from 24 s (bands at 32 k-points) to 27 s (bands at 33 k-points) on 4 vCPUs (AMD EPYC), summing to 78 s.", "Together these used 25 vCPU-minutes."]}}